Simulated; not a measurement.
{"formula": "SbICl6", "space_group": "P-1", "property": "Mössbauer parameters", "of": {"nucleus": "121Sb"}, "method": {"name": "r²SCAN+rVV10", "program": "dft", "known_error": "In our tests its isomer shifts missed 16 measured ones by 0.5 mm/s on average, and its quadrupole couplings missed 83 measured ones of various elements, three of them Sb's, by 10% in the median."}, "notes": ["The parameters are for atoms at rest. Velocities are for the γ ray of 37.13 keV. The coupling is eQVzz, for the ground level's tabulated quadrupole moment Q of −543 mb (Stone, IAEA, INDC(NDS)-0833, 2021).", "The isomer shift is against InSb, from the density at the nucleus by a straight line that is fitted to the measured shifts of 16 sites. In our tests that line put InSb itself at +0.47 mm/s, and not at zero. How well it ranks similar crystals hasn't been tested.", "Spin–orbit coupling is left out, which can move the gradients at and beside Sb and I. In our tests it moved some heavy elements' by next to nothing, and Bi's in Bi₂Se₃ by over half.", "The remaining notes are on the crystal's structure and ground state.", "The gap of a halide in r²SCAN+rVV10 is typically 25 to 35% too narrow, by our tests.", "With spin–orbit coupling a gap in r²SCAN+rVV10 is usually too narrow, so it needn't be nearer the real one than the gap without."], "caution": "The crystal's structure or ground state is in some doubt; see the notes after the results.", "values": {"sites": {"Sb": {"isomer_shift_mm_per_s": 3.83, "quadrupole_coupling_mm_per_s": -8.2, "Vzz_1e21_V_per_m2": 18.7, "asymmetry": 0.08, "Vzz_axis": "towards a neighbouring Cl"}}}, "structure": {"cell": {"a": 6.538, "b": 7.08, "c": 6.817, "alpha": 105.85, "beta": 93.8, "gamma": 120.81}, "sites": [["Sb", "1a", 0, 0, 0], ["I", "1g", 0, 0.5, 0.5], ["Cl", "2i", 0.1433, 0.7247, 0.8989], ["Cl", "2i", 0.2328, 0.2083, 0.7959], ["Cl", "2i", 0.346, 0.2343, 0.2897]], "relaxed_in": "r²SCAN+rVV10", "starting_structure": "a calculated one from the Alexandria database"}, "ground_state": {"method": "r²SCAN+rVV10", "program": "dft", "energy_above_hull_meV_per_atom": 38, "magnetic_order": "none"}, "notes_on_the_results": {"notes": ["By Löwdin's projections, Sb's valence shell holds 1.30 s and 2.16 p electrons, of which the p orbital along the axis of Vzz holds 0.71 electrons, and the two across it 0.73 each on average. These counts move charge from anions to cations, so they compare only between sites with like neighbours, and to about 0.03 electron. In our tests an imbalance of under 0.2 electron followed the gradient poorly. In a few test crystals an s electron was worth about −19 mm/s of shift, and a p electron +1.", "The remaining notes are on the crystal's structure and ground state.", "The crystal's relaxation moved far from the starting structure."]}, "run_times": {"this_property": ["r²SCAN+rVV10 single point with electric field gradients (8 atoms, 180 k-points): 8 s on 16 vCPUs (Intel Xeon).", "r²SCAN+rVV10 single point (8 atoms, 180 k-points): 9 s on 16 vCPUs (Intel Xeon).", "Together these used 4.5 vCPU-minutes."]}}